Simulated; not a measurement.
{"formula": "Zr2CN", "space_group": "C2/c", "property": "orbital make-up of the electronic states", "method": {"name": "r²SCAN, with Löwdin's projections of the states", "program": "our DFT code", "known_error": "In our tests on 61 crystals, our DFT code and VASP agreed within 0.05 eV on a centre and 1 point on a share nine times in ten, but another choice of orbitals often changes a share by 10 to 60% of itself, and typically moves a centre by 0.1 eV, or by 0.3 for an early metal's d and 0.7 for a metal's p."}, "notes": ["Our DFT code projects the states on free atoms' orbitals, made orthogonal by Löwdin's method, and our own script averages over energy, so counts and shares are approximate.", "A shell's centre is the mean energy of the middle 80% of its filled states, over all its element's atoms, and its marks are the means around their 10% and 90% points. Its count includes its share of the bonds, so a formally empty shell has one too.", "What a shell has below the lowest energy that is counted, as in the 2s bands of N, O and F, is left out, so its count can be short.", "Energies are from the Fermi level, and states are counted down to −12 eV. A shell may have gaps between its marks, so its centre is a mean and needn't be a level. Weight in a distant band can pull a mark far out, and the centre too.", "Densities of states are of both spins, and are converged to about 5%, except beside narrow peaks and in dips. Those at the Fermi level are averaged over about 0.1 eV, so beside a steep edge they take in its tail.", "The rest of the states lies in shells that aren't named, such as most elements' outer s, or in no orbital, as between the atoms. Most metals' empty p shells aren't projected on, so their neighbours' counts and shares take in part of that weight."], "values": {"filled_shells": {"Zr 4d": {"electrons_per_atom": 2.6, "centre_eV": -3.99, "lower_mark_eV": -8.0, "upper_mark_eV": -1.3}, "C 2p": {"electrons_per_atom": 3.4, "centre_eV": -3.41, "lower_mark_eV": -5.1, "upper_mark_eV": -2.0}, "N 2p": {"electrons_per_atom": 4.2, "centre_eV": -4.77, "lower_mark_eV": -6.0, "upper_mark_eV": -2.9}}, "states_at_the_fermi_level_per_eV_per_atom": 0.22, "mean_states_per_eV_per_atom_in_ranges_from_the_fermi_level": {"−1.5 to 0 eV": 0.16, "−0.3 to 0 eV": 0.21, "0 to 0.3 eV": 0.25, "0 to 1.5 eV": 0.31}, "shares_at_the_fermi_level_percent": {"Zr 4d": 73, "C 2p": 12, "N 2p": 11, "the rest": 3}, "states_at_the_fermi_level_per_eV_per_atom_of_its_element": {"Zr 4d": 0.31, "C 2p": 0.1, "N 2p": 0.098}}, "structure": {"cell": {"a": 6.572, "b": 13.143, "c": 5.699, "beta": 125.2}, "sites": [["Zr", "8f", 0.2475, 0.0625, 0.2466], ["Zr", "8f", 0.2482, 0.1875, 0.7464], ["C", "4e", 0, 0.1873, 0.25], ["C", "4e", 0, 0.9378, 0.25], ["N", "4e", 0, 0.4368, 0.25], ["N", "4e", 0, 0.6882, 0.25]], "relaxed_in": "r²SCAN", "starting_structure": "a calculated one from the Alexandria database"}, "ground_state": {"method": "r²SCAN", "program": "our DFT code", "energy_above_hull_meV_per_atom": 0, "magnetic_order": "none"}, "notes_on_the_results": {"notes": ["Within 1.5 eV of the Fermi level the density of states, per eV and atom and averaged over about 0.1 eV, is highest (0.40) at the upper end of that range. Within 1.5 eV of the Fermi level it is lowest (0.10) at the lower end of that range."]}, "run_times": {"this_property": ["Our DFT code, r²SCAN single point with density of states (16 atoms, 7×7×7 k-mesh, 13×13×13 k-mesh for the density of states): 55 s on 16 vCPUs (AMD EPYC)."]}}